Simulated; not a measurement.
{"material": "amorphous Si₂N₂O", "defect": "Nb in place of Si", "method": "These results are calculated by density functional theory, in the hybrid HSE06 unless a key names another functional. The film is modelled by 6 periodic cells, with no surface, which were chosen from 32 for a low energy, a wide gap and few dangling bonds. First the learned potential PET-MAD-S 1.6 quenched 1 from the melt at about 60 K/ps, with springs to keep hot anions from pairing; learned NEP potentials quenched 5 from the melt at about 4 K/ps and a chosen density, with springs against gas molecules, and the learned PET-MAD-S 1.6 annealed those. r²SCAN then aged each by keeping whichever of over 100 local disturbances lowered it, and r²SCAN+rVV10 relaxed it to zero stress. Plain r²SCAN then relaxed its atoms once more. Each site is a random Si atom of a cell. The film only relaxes about the defect, and isn't melted or annealed with it, so an impurity that was there during growth may be bonded otherwise. Our plane-wave PAW DFT code relaxed each charge at fixed volume and spin, first in r²SCAN (500 eV) from distorted starts and from the neighbouring charges' structures, and then in HSE06 (450 eV) from the best of those, at the k-point (¼, ¼, ¼), with Γ too for the band edges. Spin–orbit coupling and zero-point motion are left out. Charged cells have Kumagai and Oba's correction, and vertical levels that of Gake et al., both in our own code, with the film's dielectric constants from perturbation theory in r²SCAN, at Γ in one to three of its cells. A carrier that is trapped away from the defect gets a point charge of its own, even in a neutral cell. With a distant carrier the correction is rough, and can be off by more than the error stated below.", "known_error": "In our tests, mostly on vacancies, H and main-group guests in oxides and nitrides, a site's thermodynamic level in HSE06 moved by 0.05 eV in VASP at the same structures (root mean square), by 0.2 in a cell four times as large, and by 0.2 with 60% more starts, which moved a mean of six sites by 0.1. Most hardly moved, and a few by 1 eV or more. Those starts moved HSE06's vertical levels by 0.4 eV, and formation energies in both HSE06 and r²SCAN by 0.2, apart from two sites in Si₃N₄. Where we compared them, HSE06's gaps of such cells lay from about 1.5 eV under measured ones (SiO₂ and AlN) to about 1 over (Nb₂O₅), so whether a level near an edge is in a real film's gap isn't settled.", "check_against_measurements": "We found no measured level of an identified defect in an amorphous nitride. In HSE06, eleven vertical levels in amorphous oxides were 0.9 eV from measured absorption, photoemission and detrapping energies (root mean square), which misses our bar of 0.6, though an absorption also has the attraction that these leave out. The error in a change was 1.2 eV, against 2.1 for predicting none. HSE06's thermodynamic levels in two silicate glasses failed against redox potentials in melts: under 80% of pairs were in order, and changes were worse than predicting none. A melt compensates each charge and these cells don't, and the errors follow the defect's charge, by about 1 eV for each unit.", "definitions": "A level is the Fermi level at which two relaxed charges are equal in energy, whatever barrier lies between them. A vertical level keeps the atoms of its first charge, and has no attraction between electron and hole. Each method's edges are its own highest filled and lowest empty levels of the same cell with nothing added. They can be tail states, and they and the film's own traps can lie on the miscoordinated atoms that a fast quench leaves. U is the level at which a charge gains an electron less that at which it loses one. It is given only at sites where every carrier is on or beside the defect, and the spin on the Nb changes in both steps with no bond between anions made or broken, so its mean needn't be the difference of the mean levels. A carrier counts as spread if under about half of it lies in a sphere of 15 atoms' volume. So small a cell can't hold a shallow, hydrogen-like state. A state with no unpaired electron is spin-restricted. Each method has its own state of each charge, which is the lowest that it found, except that one with a spread carrier has to be 0.7 eV lower to count, and one with a carrier trapped elsewhere 0.5 eV. Charges that weren't tried can be lower, as the film itself can trap further carriers. A bond is any contact within 0.45 Å of the covalent radii's sum that no third atom bridges at over 80°. But two cations, or two anions, that have two N or O neighbours in common count as bonded only if they share a filled orbital near the gap. Formation energies have the Fermi level at the method's own valence edge, and exchange atoms with bcc Nb and Si. They leave out what the glass itself gained, where undoing the defect shows a gain. If the Nb held all the change, its formal valence would be the charge plus 4.", "charges_tried": ["+1", "0", "−1"], "sites": 6, "levels": [{"charges": "+1/0", "above_valence_edge_in_hse06_ev": {"mean": 1.91, "standard_deviation": 0.39, "sites": 6}, "below_conduction_edge_in_hse06_ev": {"mean": 2.78, "standard_deviation": 0.21, "sites": 6}, "above_valence_edge_by_site_in_hse06_ev": [2.59, 1.96, 1.48, 1.91, 1.56, 1.94], "above_valence_edge_in_r2scan_ev": {"mean": 1.36, "standard_deviation": 0.39, "sites": 6}}, {"charges": "0/−1", "above_valence_edge_in_hse06_ev": {"mean": 2.93, "standard_deviation": 0.99, "sites": 6}, "below_conduction_edge_in_hse06_ev": {"mean": 1.75, "standard_deviation": 0.79, "sites": 6}, "above_valence_edge_by_site_in_hse06_ev": [4.27, 3.58, 1.74, 2.38, 3.5, 2.12], "above_valence_edge_in_r2scan_ev": {"mean": 2.27, "standard_deviation": 1.02, "sites": 6}}], "vertical_levels": [{"from_charge": "+1", "to_charge": "0", "above_valence_edge_in_hse06_ev": {"mean": 2.77, "standard_deviation": 0.37, "sites": 6}, "below_conduction_edge_in_hse06_ev": {"mean": 1.92, "standard_deviation": 0.22, "sites": 6}, "above_valence_edge_by_site_in_hse06_ev": [3.39, 2.67, 2.46, 2.88, 2.37, 2.82]}, {"from_charge": "0", "to_charge": "+1", "above_valence_edge_in_hse06_ev": {"mean": 1.03, "standard_deviation": 0.47, "sites": 6}, "below_conduction_edge_in_hse06_ev": {"mean": 3.66, "standard_deviation": 0.31, "sites": 6}, "above_valence_edge_by_site_in_hse06_ev": [1.78, 1.25, 0.5, 0.72, 0.76, 1.16]}, {"from_charge": "0", "to_charge": "−1", "above_valence_edge_in_hse06_ev": {"mean": 4.29, "standard_deviation": 0.51, "sites": 6}, "below_conduction_edge_in_hse06_ev": {"mean": 0.4, "standard_deviation": 0.42, "sites": 6}, "above_valence_edge_by_site_in_hse06_ev": [5.12, 4.44, 4.02, 3.58, 4.34, 4.22]}, {"from_charge": "−1", "to_charge": "0", "above_valence_edge_in_hse06_ev": {"mean": 2.19, "standard_deviation": 1.07, "sites": 5}, "below_conduction_edge_in_hse06_ev": {"mean": 2.58, "standard_deviation": 0.96, "sites": 5}, "above_valence_edge_by_site_in_hse06_ev": [3.41, 2.76, null, 1.35, 2.64, 0.81], "notes_on_hse06": ["At 1 of the 6 sites there is no value, as a carrier lay away from the defect, the orbital nearest the gap wasn't the defect's, the changed state wasn't found on it, or a calculation failed. The mean leaves such sites out."]}], "u_by_charge_in_hse06_ev": {"0": {"mean": 1.03, "standard_deviation": 0.81, "sites": 6}}, "states_in_hse06": [{"charge": "+1", "sites_where_it_is_the_lowest_of_the_charges_tried_somewhere_in_the_gap": 6, "sites_by_unpaired_electrons": {"0": 6}, "bonds_of_the_added_Nb": {"N": {"mean_number": 4.0, "mean_length_angstrom": 2.07}, "O": {"mean_number": 0.8, "mean_length_angstrom": 1.92}}, "formation_energy_in_r2scan_ev": {"mean": 0.29, "standard_deviation": 1.19, "sites": 6}}, {"charge": "0", "sites_by_where_its_carriers_lie": {"on or beside the defect": 6}, "sites_where_it_is_the_lowest_of_the_charges_tried_somewhere_in_the_gap": 6, "sites_by_unpaired_electrons": {"1": 6}, "sites_by_element_with_most_spin": {"Nb": 6}, "spin_on_the_added_Nb_where_the_state_has_unpaired_electrons": {"mean": 0.72, "standard_deviation": 0.12, "sites": 6}, "bonds_of_the_added_Nb": {"N": {"mean_number": 3.8, "mean_length_angstrom": 2.07}, "O": {"mean_number": 0.8, "mean_length_angstrom": 2.02}, "Si": {"mean_number": 0.2, "mean_length_angstrom": 2.62}}, "formation_energy_in_r2scan_ev": {"mean": 1.65, "standard_deviation": 0.99, "sites": 6}}, {"charge": "−1", "sites_by_where_its_carriers_lie": {"on or beside the defect": 6}, "sites_where_it_is_the_lowest_of_the_charges_tried_somewhere_in_the_gap": 6, "sites_by_unpaired_electrons": {"2": 3, "0": 3}, "sites_by_element_with_most_spin": {"Nb": 3}, "spin_on_the_added_Nb_where_the_state_has_unpaired_electrons": {"mean": 1.5, "standard_deviation": 0.04, "sites": 3}, "bonds_of_the_added_Nb": {"N": {"mean_number": 3.8, "mean_length_angstrom": 2.1}, "O": {"mean_number": 1.0, "mean_length_angstrom": 2.19}, "Si": {"mean_number": 0.5, "mean_length_angstrom": 2.55}}, "formation_energy_in_r2scan_ev": {"mean": 3.93, "standard_deviation": 1.08, "sites": 6}}], "film": {"cells": 6, "atoms_in_a_cell": {"N": 44, "O": 22, "Si": 44}, "atoms_of_all_its_cells_by_number_of_bonds_in_r2scan": {"N": {"2": 3, "3": 257, "4": 4}, "O": {"2": 128, "3": 4}, "Si": {"4": 259, "5": 5}}, "density_in_r2scan_rvv10_g_per_cm3": 2.84, "static_dielectric_constant_in_r2scan": 6.31, "electronic_dielectric_constant_in_r2scan": 3.33, "gap_in_hse06_ev": 4.68, "gap_in_r2scan_ev": 3.73, "cells_found_to_trap_one_hole_stably_with_nothing_added_in_hse06": "6 of 6", "level_of_that_hole_above_valence_edge_in_hse06_ev": {"mean": 0.44, "standard_deviation": 0.3, "sites": 6}, "cells_found_to_trap_one_electron_stably_with_nothing_added_in_hse06": "6 of 6", "level_of_that_electron_above_valence_edge_in_hse06_ev": {"mean": 3.75, "standard_deviation": 0.5, "sites": 6}}, "run_times": ["a batch of r²SCAN relaxations in our DFT code, 71 runs (110 atoms): 11 to 490 s each on 16 vCPUs (AMD EPYC).", "a batch of r²SCAN single points in our DFT code, 6 runs (110 atoms): 8 to 13 s each on 16 vCPUs (AMD EPYC).", "a batch of HSE06 relaxations in our DFT code, 30 runs (110 atoms): 51 to 402 s each on 16 vCPUs (AMD EPYC, Intel Xeon).", "a batch of HSE06 single points in our DFT code, 12 runs (110 atoms): 23 to 537 s each on 16 vCPUs (AMD EPYC)."]}